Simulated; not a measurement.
{"formula": "BiSe2", "space_group": "C2/m", "property": "refractive index and optical absorption", "method": {"name": "r²SCAN+rVV10 by independent particles, moved to HSE06's gap, without excitons, local fields, phonons or spin–orbit coupling", "program": "dft", "known_error": "In our test on PbTe, whose gap spin–orbit coupling nearly closes, this method falsely made it a solar cell of 28% efficiency."}, "notes": ["Local fields would lower the index and the absorption most for light polarised perpendicular to its layers. In our tests on four layered semiconductors, that index less the one within the layers was 0.2 to 0.6 too high, so a large birefringence may be half the real one, and a small one many times too small or of the wrong sign. If p, d or f levels of Bi form a band edge, spin–orbit coupling mixes them, which can shrink the spread between polarisations.", "The onsets share the error of HSE06's gap. In our tests on 56 compounds of Tl, Pb or Bi, HSE06 without spin–orbit coupling missed the measured gap by 0.5 eV on average, and was usually too wide.", "Coordinates of k are in the reciprocal axes of the conventional cell.", "The remaining notes are on the crystal's structure and ground state.", "A crystal with this formula and space group has been made, but this one began from another, predicted structure, and needn't have the same arrangement of atoms.", "The ground state's two gaps alone don't show whether spin–orbit coupling has inverted the bands.", "Without spin–orbit coupling, the gap in r²SCAN+rVV10 of a compound of Pb, Bi or Po can be far wider than the real one, as it is in PbTe and Bi₂Te₃.", "With spin–orbit coupling a gap in r²SCAN+rVV10 is usually too narrow, unless the bands are inverted, so it needn't be nearer the real one than the gap without."], "caution": "Some of these results are doubtful; see the notes after them.", "structure": {"cell": {"a": 10.944, "b": 4.174, "c": 9.276, "beta": 127.7}, "sites": [["Bi", "4i", 0.0419, 0, 0.3251], ["Se", "4i", 0.3126, 0, 0.3795], ["Se", "4i", 0.4181, 0, 0.0426]], "relaxed_in": "r²SCAN+rVV10", "starting_structure": "a calculated one from the Alexandria database"}, "values": {"refractive_index_at_long_wavelengths": 3.88, "electronic_permittivity": 15.0, "refractive_index_at_589_nm": 4.58, "refractive_index_at_589_nm_by_polarisation": {"along b": 4.41, "at 52° from c": 4.45, "at 15° from a": 4.89}, "birefringence_at_long_wavelengths": 0.39, "birefringence_at_589_nm": 0.482, "abbe_number": null, "onset_of_direct_absorption_at_1_per_μm_eV": 0.89, "onset_above_band_gap_eV": 0.1, "onset_of_direct_absorption_at_10_per_μm_eV": 1.5, "direct_absorption_at_589_nm_per_μm": 19, "efficiency_of_an_ideal_solar_cell_0.5_μm_thick_by_direct_absorption_percent": 24.2}, "ground_state": {"method": "r²SCAN+rVV10", "program": "dft", "energy_above_hull_meV_per_atom": 41, "magnetic_order": "none"}, "notes_on_the_results": {"notes": ["Spin–orbit coupling takes much of HSE06's gap, so this spectrum, which lacks it, may be far from the real one.", "Every transition is moved up by 0.30 eV, which makes the least direct gap 0.82 eV, as in HSE06. The band gap in HSE06 is 0.79 eV, and without phonons nothing is absorbed between the two.", "The transition across r²SCAN+rVV10's least direct gap, at a point near k = (1, 0.37, −0.5), is allowed: its Kane energy 2|p|²/m is 1.02 eV, as a mean over polarisations.", "Some polarisation reaches 1 per μm at 0.83 eV, and at 1.31 eV all of them do, a spread of 0.48 eV. The first polarisation lies along b and the last at 5° from a, 90° apart.", "Up to 8 eV, the mean ε₂, smoothed, has a peak of 21 at 4.0 eV.", "Light of 589 nm lies above the direct gap, so the index there is the real part of a complex one, which we haven't tested and which can change fast with the wavelength. The mean index rises by 0.0971 from 656 to 486 nm, for an Abbe number of 36.9, which doesn't count, since the crystal absorbs at or near those wavelengths.", "Sunlight (AM1.5G) offers 55.0 mA/cm² above the band gap of 0.79 eV, of which a film 500 nm thick on a mirror, with no reflection at its front, absorbs 51.7. With only the radiative loss of a perfect absorber with that gap, a film's efficiency would be 24.2%.", "Spin–orbit coupling, which is left out, narrows the least direct gap by 0.13 eV, and may move the onsets by as much. A solar cell's efficiency could be far from this one.", "Spin–orbit coupling may invert these bands, which would make this spectrum's edge false.", "The remaining notes are on the crystal's structure and ground state.", "Another structure of this formula, one from the Materials Project in space group C2/m too but with its atoms arranged differently, lies 26 meV per atom below the crystal."]}, "run_times": {"this_property": ["HSE06 single point with band energies (6 atoms, 108 k-points, bands at 12 k-points): 31 s on 16 vCPUs (AMD EPYC).", "r²SCAN+rVV10 single point with independent-particle optics, 2 runs (6 atoms, 200 k-points): 23 s (1 k-point for the optics, 10 empty bands) and 6.8 min (31 empty bands) on 4 vCPUs (AMD EPYC).", "Together these used 37 vCPU-minutes."]}}